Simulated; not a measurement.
{"formula": "ZnFeSnO4", "space_group": "P4_122", "property": "altermagnetism and spin splitting", "method": {"name": "r²SCAN+U (U = 2.5 eV on Fe)", "program": "dft", "known_error": "Its classing of a given order agreed with a second analysis for all 137 antiferromagnets in our tests, so it is as sure as the calculated order and structure."}, "notes": ["The values leave out spin–orbit coupling.", "The remaining notes are on the crystal's structure and ground state.", "In our tests on oxides, the gap in r²SCAN with a U missed measured ones by 0.5 eV on average, and was about as often too wide as too narrow.", "r²SCAN+U can choose the wrong magnetic order, or give one to a crystal that really has none."], "caution": "The crystal's structure or ground state is in some doubt; see the notes after the results.", "values": {"is_altermagnet": false, "largest_spin_moment_within_a_sphere_μB": 3.46, "best_other_order_less_best_altermagnet_meV_per_magnetic_atom": -1.5}, "structure": {"cell": {"a": 6.199, "c": 8.56}, "sites": [["Zn", "4c", 0.256, 0.256, 0.375], ["Fe", "4a", 0, 0.2301, 0], ["Sn", "4b", 0.5, 0.234, 0], ["O", "8d", 0.0082, 0.2598, 0.7544], ["O", "8d", 0.2605, 0.4761, 0.9912]], "relaxed_in": "r²SCAN+U (U = 2.5 eV on Fe)", "starting_structure": "a calculated one from the Open Quantum Materials Database"}, "ground_state": {"method": "r²SCAN+U", "program": "dft", "energy_above_hull_meV_per_atom": 0, "magnetic_order": "antiferromagnetic"}, "notes_on_the_results": {"notes": ["In the calculated order, spins are opposed in all of the Fe–Fe pairs at 2.94 Å. The real crystal's pattern can be another.", "It isn't an altermagnet, since a translation takes one spin's atoms to the other's, which makes the two spins' bands the same at every k-point. Of the orders that were searched, the best altermagnet lies 1.5 meV per Fe higher. That compares the best order of each sort on the structure and k-points of the search's rougher runs, and so leaves out what each gains by relaxing.", "The remaining notes are on the crystal's structure and ground state.", "The lowest calculated mixture of competing phases rests on the fitted energy of Fe, with which that metal's compounds are usually off by 0.1 eV for each of its atoms, and seldom by over 0.3. Alloys and other metal-rich compounds of Fe are left out in r²SCAN+U, and one of them might lower the mixture."]}}